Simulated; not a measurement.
{"formula": "C12H8MnN4S2", "space_group": "C2/c", "property": "electric field gradients and quadrupole couplings", "method": {"name": "r²SCAN+rVV10", "program": "dft", "known_error": "In our tests on 74 crystals, none a known magnet or with a U, 83 quadrupole couplings lay typically 10% from the measured ones, but small ones can be far off, and in four salts with nearly degenerate d orbitals Fe's Mössbauer splittings were mostly 1.6 to 3 times too large."}, "notes": ["The gradients are for atoms at rest. Vzz is the tensor's principal value of largest size. A coupling is the size of eQVzz/h, for the isotope's tabulated quadrupole moment Q (Stone, IAEA, INDC(NDS)-0833, 2021). A site's number counts its element's sites in the structure's order.", "The gradients are those of the magnetic state, whose order, uneven filling of the orbitals or slight distortion can give a site a gradient or an asymmetry that the structure's symmetry forbids. Where it makes a site's atoms differ, the largest is given. An NQR line leaves out the hyperfine field of that order, which would split it.", "Our tests had no ²H, and no ¹⁴N in a molecule. Where water or a CH₃, NH₃ or NH₄ group turns, a measured coupling is an average, and can be far smaller.", "The remaining notes are on the crystal's structure and ground state.", "Without a U, the gap in r²SCAN+rVV10 of a compound with moments on an open d shell can be several times too narrow.", "r²SCAN+rVV10 can choose the wrong magnetic order, or give one to a crystal that really has none."], "caution": "Some of these results are doubtful; see the notes after them.", "structure": {"cell": {"a": 7.519, "b": 15.917, "c": 10.505, "beta": 91.04}, "sites": [["Mn", "4e", 0, 0.0904, 0.25], ["C", "8f", 0.0844, 0.2316, 0.889], ["C", "8f", 0.0877, 0.2792, 0.2198], ["C", "8f", 0.1592, 0.1531, 0.8697], ["C", "8f", 0.1749, 0.3527, 0.1849], ["C", "8f", 0.1801, 0.3019, 0.8536], ["C", "8f", 0.2001, 0.0302, 0.551], ["N", "8f", 0.1492, 0.0143, 0.1321], ["N", "8f", 0.1602, 0.2031, 0.1995], ["H", "8f", 0.0454, 0.2384, 0.569], ["H", "8f", 0.0895, 0.0966, 0.8963], ["H", "8f", 0.1155, 0.4138, 0.1993], ["H", "8f", 0.1289, 0.3648, 0.868], ["S", "8f", 0.2345, 0.4072, 0.5607]], "relaxed_in": "r²SCAN+rVV10", "starting_structure": "a measured one from the Crystallography Open Database"}, "values": {"sites": {"Mn": {"Vzz_1e21_V_per_m2": 9.24, "asymmetry": 0.17, "Vzz_axis": "at 82° to its shortest bond (to N)", "isotope": "55Mn", "quadrupole_coupling_size_MHz": 73.7, "highest_NQR_line_MHz": 22.0}, "C1": {"Vzz_1e21_V_per_m2": 3.08, "asymmetry": 0.05}, "C2": {"Vzz_1e21_V_per_m2": 2.44, "asymmetry": 0.82}, "C3": {"Vzz_1e21_V_per_m2": 4.05, "asymmetry": 0.04}, "C4": {"Vzz_1e21_V_per_m2": 3.06, "asymmetry": 0.14}, "C5": {"Vzz_1e21_V_per_m2": 3.17, "asymmetry": 0.82}, "C6": {"Vzz_1e21_V_per_m2": -3.32, "asymmetry": 0.02}, "N1": {"Vzz_1e21_V_per_m2": -2.94, "asymmetry": 0.24, "isotope": "14N", "quadrupole_coupling_size_MHz": 1.45, "highest_NQR_line_MHz": 1.18}, "N2": {"Vzz_1e21_V_per_m2": -7.39, "asymmetry": 0.11, "isotope": "14N", "quadrupole_coupling_size_MHz": 3.65, "highest_NQR_line_MHz": 2.84}, "H1": {"Vzz_1e21_V_per_m2": 2.84, "asymmetry": 0.05, "isotope": "2H", "quadrupole_coupling_size_MHz": 0.196, "highest_NQR_line_MHz": 0.15}, "H2": {"Vzz_1e21_V_per_m2": 2.85, "asymmetry": 0.04, "isotope": "2H", "quadrupole_coupling_size_MHz": 0.197, "highest_NQR_line_MHz": 0.15}, "H3": {"Vzz_1e21_V_per_m2": 2.88, "asymmetry": 0.07, "isotope": "2H", "quadrupole_coupling_size_MHz": 0.199, "highest_NQR_line_MHz": 0.152}, "H4": {"Vzz_1e21_V_per_m2": 2.75, "asymmetry": 0.06, "isotope": "2H", "quadrupole_coupling_size_MHz": 0.19, "highest_NQR_line_MHz": 0.146}, "S": {"Vzz_1e21_V_per_m2": 20.5, "asymmetry": 0.11, "isotope": "33S", "quadrupole_coupling_size_MHz": 34.4, "highest_NQR_line_MHz": 17.3}}}, "ground_state": {"method": "r²SCAN+rVV10", "program": "dft", "energy_above_hull_meV_per_atom": 216, "magnetic_order": "antiferromagnetic"}, "notes_on_the_results": {"notes": ["By Löwdin's projections, Mn's d orbitals hold 5.24 electrons, and dxy + dx²−y² − (dxz + dyz)/2 − dz² is +0.04, with z along the axis of Vzz. These counts move charge from anions to cations, so they compare only between sites with like neighbours, and to about 0.03 electron. A positive imbalance makes Vzz more positive, but uneven p orbitals, which aren't counted, often outweigh it.", "Where the asymmetry is near 1, Vzz's sign and axis say little."]}, "run_times": {"this_property": ["r²SCAN+rVV10 single point with electric field gradients (54 atoms, 60 k-points, spin-polarised): 1.7 min on 16 vCPUs (AMD EPYC).", "r²SCAN+rVV10 single point (54 atoms, 60 k-points, spin-polarised): 1.9 min on 16 vCPUs (AMD EPYC).", "Together these used 57 vCPU-minutes."]}}